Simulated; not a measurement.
{"formula": "Cu2AlSe2S", "space_group": "Cc", "property": "relaxed structure and formation energy", "method": {"name": "r²SCAN", "program": "dft", "known_error": "On compounds other than oxides and halides in our tests, it missed measured formation enthalpies by 0.06 eV per atom and volumes by 1.6% on average. Its competing phases and elements may have used one too. Put on one zero, their energies agreed within 0.13 meV per atom in nine of ten, but about one magnetic run in fifty ended in another state."}, "notes": ["A learned potential took the relaxation's first steps, and DFT finished it. No distortion of lower symmetry was looked for, except any that an order of spins or orbitals brings, so the crystal may be unstable against one.", "The hull is built from a list of measured and predicted phases of these elements, in the same method. Most of those were relaxed by a learned potential and then loosely by DFT, which in a few left the potential's cell as it was.", "In our tests the cohesive energies of 22 transition metals missed by 0.4 eV per atom on average, and a compound carries its elements' errors in proportion.", "The states at the Fermi level are averaged over about 0.1 eV.", "A label such as Cu1 counts that element's sites, in the structure's order.", "The formation energy is relative to fcc Cu, fcc Al, trigonal Se and orthorhombic S₈.", "Our list of phases has no other structure of this formula, so none was compared."], "values": {"formation_energy_eV_per_atom": -0.631, "energy_above_hull_meV_per_atom": 13, "cohesive_energy_eV_per_atom": 3.86, "band_gap_eV": 0.0, "states_at_fermi_level_per_eV_per_atom": 0.55, "unenhanced_sommerfeld_coefficient_mJ_per_K2_per_mol_of_atoms": 1.3, "density_g_per_cm3": 4.74, "volume_Å3_per_atom": 20.09, "magnetic_order": "none", "dimensions_of_bonding": 3, "is_polar": true, "nearest_neighbours_Å": {"Al–S": 2.3, "Cu–S": 2.3, "Cu–Se": 2.37}, "neighbours": {"Cu1": "1 S at 2.32 Å and 3 Se (1 at 2.37 and 2 at 2.38 Å) [CuSSe₃ tetrahedron]", "Cu2": "1 S at 2.30 Å and 3 Se (1 at 2.37 and 2 at 2.39 Å) [CuSSe₃ tetrahedron, angles 106 to 113°]", "Al": "2 S at 2.30 Å and 2 Se at 2.38 and 2.39 Å [AlS₂Se₂ tetrahedron]", "Se1": "3 Cu (1 at 2.37, 1 at 2.38 and 1 at 2.39 Å) and 1 Al at 2.38 Å", "Se2": "3 Cu (1 at 2.37, 1 at 2.38 and 1 at 2.39 Å) and 1 Al at 2.39 Å", "S": "2 Al at 2.30 Å and 2 Cu at 2.30 and 2.32 Å"}, "shortest_distances_of_other_pairs_Å": {"Cu–Al": 3.73, "Cu–Cu": 3.74, "Al–Al": 3.79}, "lowest_mixture_of_other_formulas": [{"formula": "Cu2AlSe3", "space_group": "Cc", "share_of_atoms": 0.5, "formation_energy_eV_per_atom": -0.573, "structure_is_from": "OQMD"}, {"formula": "CuAlS2", "space_group": "I-42d", "share_of_atoms": 0.333, "formation_energy_eV_per_atom": -0.971, "structure_is_from": "the Materials Project"}, {"formula": "CuSe", "space_group": "P-3m1", "share_of_atoms": 0.167, "formation_energy_eV_per_atom": -0.203, "structure_is_from": "our own calculations"}], "energy_above_that_mixture_meV_per_atom": 13}, "structure": {"cell": {"a": 6.69, "b": 11.607, "c": 6.598, "beta": 109.79}, "sites": [["Cu", "4a", 0, 0.0831, 0], ["Cu", "4a", 0.0132, 0.2593, 0.5], ["Al", "4a", 0.0074, 0.4198, 0.0037], ["Se", "4a", 0.129, 0.0853, 0.381], ["Se", "4a", 0.1337, 0.2503, 0.8818], ["S", "4a", 0.1319, 0.4217, 0.3748]], "relaxed_in": "r²SCAN", "before_relaxation": {"source": "a calculated one from the Open Quantum Materials Database", "space_group": "Cc", "cell": {"a": 6.749, "b": 11.667, "c": 6.636, "beta": 109.82}, "sites": [["Cu", "4a", 0, 0.0839, 0], ["Cu", "4a", 0.012, 0.2585, 0.4983], ["Al", "4a", 0.0087, 0.4214, 0.0043], ["Se", "4a", 0.1305, 0.0843, 0.3818], ["Se", "4a", 0.1337, 0.2509, 0.8808], ["S", "4a", 0.1344, 0.4203, 0.3762]]}}, "notes_on_the_results": {"notes": ["Through its 3 Se and 1 S, each Cu shares corners with 7 Cu (Cu–S/Se–Cu 107 to 113°) and 5 Al. Through its 2 Se and 2 S, Al shares corners with 10 Cu and 2 Al (Al–S–Al 111°).", "No lower state came from starting with parallel or opposed spins."]}, "run_times": {"relaxation_and_ground_state": ["The learned potential PET-MAD, first guess at the structure, which DFT may not use (12 atoms): 14 s on 4 vCPUs (AMD EPYC).", "r²SCAN single point, 3 runs (12 atoms): from 30 s (36 k-points, spin-polarised) to 35 s (160 k-points, light settings) on 4 vCPUs (AMD EPYC), summing to 96 s.", "r²SCAN single point, 9 runs: from 17 s to 42 s (both of those: 12 atoms, 135 k-points, spin-polarised, light settings) on 16 vCPUs, summing to 3.8 min.", "r²SCAN relaxation (12 atoms, 180 k-points, 4 steps): 22 s on 16 vCPUs (AMD EPYC).", "r²SCAN single point with band energies (12 atoms, 192 k-points, bands at 282 k-points): 39 s on 16 vCPUs (AMD EPYC).", "Together these used 84 vCPU-minutes."]}}